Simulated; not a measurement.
{"formula": "V2RhPt5", "space_group": "Amm2", "property": "magnetic ground state among collinear orders", "method": {"name": "r²SCAN", "program": "dft", "known_error": "On metals of V to Ni other than oxides and halides in our tests, it told rightly whether a magnet has a net moment or is an antiferromagnet in 82 of 96, made strong magnets' net moments 14% too large on average, and gave moments to 13 of 22 that have no magnetic order. Its competing phases and elements may have used any of our builds. Put on one zero, their energies agreed within 0.13 meV per atom in nine of ten, but about one magnetic run in fifty ended in another state."}, "notes": ["The moments are spins alone, and a site's is that within a sphere whose radius is about 0.4 of its atom's shortest bond.", "A label such as V1 counts that element's sites, in the structure's order.", "The values with spin–orbit coupling rest on a further run, with no atom moved and the spins started along c. All the others leave it out.", "The polarisation is averaged over about 0.1 eV.", "Moments that are too large can reverse the polarisation's sign, as they do in iron.", "In our tests r²SCAN made most magnetic metals' net moments too large, a few by over half. A weak moment can be several times too large, and even a large one may not be real."], "caution": "Some of these results are doubtful; see the notes after them.", "structure": {"cell": {"a": 4.445, "b": 5.47, "c": 9.544}, "sites": [["V", "2a", 0, 0, 0], ["V", "2b", 0.5, 0, 0.3375], ["Rh", "2a", 0, 0, 0.4991], ["Pt", "2b", 0.5, 0, 0.8382], ["Pt", "4d", 0, 0.2453, 0.2518], ["Pt", "4e", 0.5, 0.2493, 0.0832]], "relaxed_in": "r²SCAN", "starting_structure": "a calculated one from the Open Quantum Materials Database"}, "values": {"magnetic_order": "ferromagnetic", "kind_of_order_is_decided_in_this_method": false, "net_moment_μB_per_formula_unit": 1.34, "magnetisation_T": 0.13, "site_moments_μB": {"V1": 1.04, "V2": 1.06, "Rh": -0.4, "Pt1": -0.09, "Pt2": -0.11, "Pt3": -0.11}, "spin_polarisation_at_fermi_level_percent": 59, "with_spin_orbit": {"sizes_of_spin_moments_μB": {"V": 1.02, "Rh": 0.32}, "net_spin_moment_μB_per_formula_unit": 1.46}, "without_it_on_the_same_k_points": {"sizes_of_spin_moments_μB": {"V": 1.06, "Rh": 0.4}, "net_spin_moment_μB_per_formula_unit": 1.32}, "list_of_orders": [{"order": "parallel spins", "energy_meV_per_magnetic_atom": 0}, {"order": "spins opposed in all of the V1–V2 pairs at 3.85 Å, all at 3.91 Å and none of the V1–V1 pairs at 5.47 Å (0.1 μB on Rh)", "energy_meV_per_magnetic_atom": 2.4}, {"order": "spins opposed in half of the Rh–V2 pairs at 2.71 Å, all of the Rh–V1 pairs at 2.73 Å, half of the V1–V2 pairs at 3.85 Å, half at 3.91 Å and none of the V1–V1 pairs at 5.47 Å (0.2 μB on Rh)", "energy_meV_per_magnetic_atom": 5.3}, {"order": "spins opposed in all of the Rh–V2 pairs at 2.71 Å, none of the Rh–V1 pairs at 2.73 Å, all of the V1–V2 pairs at 3.85 Å, none at 3.91 Å and none of the V1–V1 pairs at 5.47 Å (0.2 μB on Rh)", "energy_meV_per_magnetic_atom": 46}]}, "ground_state": {"method": "r²SCAN", "program": "dft", "energy_above_hull_meV_per_atom": 22}, "notes_on_the_results": {"notes": ["By their coarse meshes of k-points, the list's energies can be several meV off.", "The magnetic order is undecided, since the lowest states are too close to rank with confidence. One of them has a net moment of 0.2 μB per formula unit, and the values are for another. The opposed moments on Rh are too small to count in the order's name, and over 0.5 μB they would make it ferrimagnetic.", "This is the lowest state found from 18 collinear starts. The list's distances and energies, per V, are from rougher runs with fewer k-points, on the structure relaxed from parallel spins. With the two compared states relaxed and with the full k-points, the best other state lies 0.3 meV per V higher. The list leaves out further states, from +38 up."]}}